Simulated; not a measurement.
{"material": "amorphous SiO₂/largely crystalline HfO₂ with an oxide layer of 50% In and 50% Sn", "family": "dipole layers between amorphous silica and largely crystalline hafnia", "design": {"dopant": "Sn", "codopant": "In", "share": 50}, "added_cations_1e14_per_cm2": {"In": 3.63, "Sn": 3.63}, "method": "Learned potentials made this structure. NEP89 quenched the two films, and PET-MAD relaxed them, and then, with every mass set to 25 u, melted the middle of the stack at 5000 K, held it at 3200 K for 4.5 ps, cooled it to 1400 K in 9 ps and then to 100 K, and relaxed it. r²SCAN at 500 eV (PAW, Γ point, dipole correction) then relaxed it for up to 12 steps, towards 0.12 eV/Å. Atoms tagged 0 stayed where the potentials put them, and those tagged 2 moved as one body. The undoped stacks' and crystalline oxides' values were calculated beforehand in the DFT code, with the same PAW files. A threshold shift is the vacuum step of a blank, which is the same stack with a layer of HfO₂, less this stack's.", "check_against_measurements": "This method missed its check: for six elements, differences between mean shifts were 0.32 V off, where 0.25 was allowed and predicting no change gives 0.44. That supports a large change's direction, and not its size. The other quantities are unchecked. No measured shift was compared for In. No measured shift was compared for Sn.", "limits": "There is no silicon channel, gate metal or fixed charge, and the layer was put at the interface by hand. The potentials have no explicit long-range electrostatics. PET-MAD's energies favour large dipoles more than r²SCAN's do, so it probably exaggerates differences between layers. The slab's free faces can set its gap. The melt's height is fixed by an assumed volume for each oxide, which the added thickness mostly repeats.", "note": "This is one small glass. Its step scatters from glass to glass by 0.6 to 1.2 V, depending on the layer, so only the mean of many is a prediction. A state's shares are as the DFT code divides it among the atoms, and another division would give other shares.", "zero_of_the_shifts": "The blank only adds HfO₂ to HfO₂, which should shift nothing, yet its vacuum step lies 0.26 ± 0.05 V from that of the stack with no layer, for an unknown cause. So the zero of these shifts is unsure by about that much, and those from the blank were mostly more negative than the measured ones. This layer's mean shift is negative from the blank and positive from the stack with no layer, so the calculation doesn't show which way it moves a threshold.", "threshold_shift_of_all_cells_V": {"mean": -0.106, "standard_error": 0.069, "cells": 125, "mean_from_the_stack_with_no_layer": 0.149}, "r2SCAN": {"vacuum_step_hafnia_less_silica_eV": -1.781, "slab_gap_eV": 3.598, "highest_filled_state_shares": {"O": 0.95, "Si": 0.02, "Hf": 0.0, "In": 0.01, "Sn": 0.01}, "lowest_empty_state_shares": {"O": 0.58, "Si": 0.03, "Hf": 0.09, "In": 0.16, "Sn": 0.15}, "threshold_shift_V": 0.386, "largest_force_left_eV_per_angstrom": 0.266, "dopants": {"In": {"effective_coordination_number": 5.04, "oxygen_bond_angstrom": 2.151, "share_of_its_oxygens_on_Si": 0.33, "share_of_its_oxygens_on_Hf": 0.72}, "Sn": {"effective_coordination_number": 5.45, "oxygen_bond_angstrom": 2.039, "share_of_its_oxygens_on_Si": 0.19, "share_of_its_oxygens_on_Hf": 0.81}}, "Si_O_Si_bridges": 42, "oxygens_on_one_Si": 12, "O_O_bonds": 0}, "structure_from_the_learned_potentials": {"cell_angstrom": [10.5, 10.5, 29.0], "elements": "O O Si O Si O O O O O Si Si O O O O O O O Si O O Si O O O O O Si O O O O Si O Si O Si O O Si O O O Si O O O Si O Si Si Si Si Si O O O O O O O O O Si Si Si Si O Si O Si O O O Hf O O O O O O O Hf Hf O O O O O Hf Hf O O O O O O Hf Hf O O Hf O Hf O O Hf Hf O Hf Hf O O Hf O Hf O O Hf O O O O O O Hf O Hf O O Hf O O O Hf O Hf Hf O O Hf Hf O In Sn O Sn O O In O Sn O O In O O O O Sn In O O O O", "tags": "1110110010000111110001001100101010111010100110110100000000110000011111112122121211122221112122111121111112211221122212222121222211221112112221121111111111111111111111", "positions_angstrom": [[1.47, 3.676, 11.986], [10.36, 4.802, 9.656], [1.274, 0.749, 9.246], [2.556, 7.418, 8.684], [0.939, 2.984, 13.347], [7.665, 1.748, 13.284], [2.048, 0.667, 7.857], [3.734, 3.728, 5.923], [1.336, 9.692, 9.768], [0.396, 8.59, 7.639], [4.088, 7.032, 8.334], [5.14, 9.681, 6.804], [4.251, 5.845, 7.246], [3.345, 0.084, 13.294], [6.357, 10.493, 14.735], [8.566, 1.642, 10.855], [0.215, 7.356, 9.908], [0.192, 6.184, 12.211], [7.866, 5.01, 7.534], [4.957, 4.532, 6.608], [5.914, 10.472, 8.006], [8.301, 10.408, 9.103], [1.022, 4.642, 8.497], [4.654, 8.32, 7.544], [9.585, 8.704, 14.487], [6.453, 8.9, 10.198], [7.579, 8.41, 7.835], [7.849, 2.363, 8.274], [8.832, 2.252, 12.312], [9.134, 9.117, 5.762], [10.278, 1.902, 12.968], [1.551, 3.405, 7.585], [7.086, 4.126, 9.921], [1.189, 8.236, 8.987], [6.08, 7.245, 12.297], [10.104, 6.093, 10.695], [4.208, 8.791, 11.519], [7.139, 3.821, 8.354], [5.755, 5.755, 14.678], [9.204, 5.132, 5.391], [2.454, 3.302, 10.729], [6.347, 9.361, 5.729], [3.873, 10.435, 6.131], [2.309, 4.487, 9.596], [5.442, 7.881, 10.951], [7.524, 7.031, 5.648], [6.528, 4.808, 12.332], [2.004, 1.799, 10.23], [2.306, 0.413, 6.273], [3.948, 3.119, 11.322], [7.704, 5.474, 5.986], [7.001, 9.549, 8.829], [0.225, 5.644, 5.779], [2.143, 3.384, 6.043], [7.676, 8.526, 6.21], [5.615, 3.677, 7.825], [6.231, 4.824, 5.579], [2.024, 1.841, 5.54], [4.884, 6.868, 9.765], [10.324, 1.416, 8.924], [0.423, 7.21, 5.323], [0.58, 5.734, 7.373], [1.295, 9.807, 5.608], [1.266, 4.502, 5.214], [0.193, 8.676, 6.048], [6.595, 6.072, 13.368], [7.716, 4.728, 11.256], [8.753, 1.418, 9.275], [8.477, 6.112, 10.843], [6.806, 1.533, 14.648], [4.432, 8.451, 14.292], [3.579, 8.998, 12.987], [9.117, 6.962, 21.951], [0.3, 0.442, 20.015], [7.368, 9.715, 23.724], [5.62, 8.426, 23.345], [3.94, 0.105, 20.036], [2.122, 4.442, 21.761], [7.572, 8.418, 19.62], [3.872, 2.032, 23.783], [9.015, 0.401, 17.94], [5.694, 3.002, 17.671], [9.156, 5.92, 18.295], [9.124, 3.184, 23.349], [0.369, 0.598, 22.25], [5.626, 4.434, 21.764], [0.373, 2.032, 23.778], [1.149, 3.482, 17.693], [2.289, 8.148, 18.69], [7.219, 5.536, 20.033], [9.118, 8.427, 23.343], [9.141, 9.59, 19.607], [3.865, 9.716, 23.719], [7.369, 7.275, 23.771], [7.25, 3.054, 19.685], [1.491, 9.103, 15.794], [3.796, 5.584, 20.064], [6.876, 8.242, 16.731], [7.369, 5.843, 22.245], [5.406, 9.23, 15.949], [7.506, 0.396, 20.166], [3.735, 3.059, 19.434], [5.874, 9.699, 19.706], [9.076, 3.022, 18.012], [2.04, 9.828, 19.682], [3.867, 7.277, 23.771], [3.87, 4.472, 23.716], [1.997, 4.195, 19.579], [0.196, 1.758, 18.246], [0.365, 9.718, 23.715], [3.868, 5.845, 22.245], [10.053, 9.639, 16.121], [0.253, 8.378, 20.086], [7.374, 2.03, 23.786], [3.87, 0.598, 22.257], [0.371, 4.473, 23.712], [2.627, 7.441, 15.147], [5.623, 9.685, 21.766], [2.12, 6.965, 21.947], [5.624, 3.18, 23.351], [2.122, 1.712, 21.963], [7.625, 1.956, 15.95], [5.619, 6.959, 21.954], [5.462, 2.516, 14.469], [2.117, 9.688, 21.761], [9.122, 4.437, 21.761], [2.122, 3.184, 23.347], [5.623, 1.709, 21.969], [4.029, 1.637, 17.856], [5.394, 5.52, 17.864], [9.12, 1.713, 21.965], [7.371, 0.596, 22.258], [0.438, 5.603, 20.112], [2.087, 5.704, 17.971], [8.123, 6.311, 13.833], [2.118, 8.429, 23.34], [5.146, 8.001, 19.132], [5.57, 4.2, 19.538], [0.369, 5.847, 22.239], [7.374, 4.471, 23.719], [9.114, 9.688, 21.764], [9.027, 4.311, 19.596], [0.429, 7.023, 18.635], [0.37, 7.277, 23.767], [7.187, 6.897, 18.249], [7.422, 1.827, 17.955], [8.85, 3.842, 12.02], [3.813, 6.815, 18.37], [2.127, 0.862, 18.298], [0.768, 6.443, 15.435], [2.252, 0.541, 15.264], [5.861, 0.415, 18.026], [1.714, 4.385, 16.041], [9.864, 8.513, 17.733], [0.331, 3.068, 19.928], [5.023, 4.292, 15.895], [2.258, 8.092, 13.266], [0.404, 0.996, 16.201], [3.201, 5.441, 15.304], [0.452, 3.972, 14.534], [9.974, 6.85, 13.921], [4.104, 2.037, 12.992], [3.964, 7.786, 16.619], [3.362, 3.016, 16.465], [3.972, 0.236, 16.342], [2.248, 2.251, 14.015]]}, "structure_after_r2SCAN": {"cell_angstrom": [10.5, 10.5, 29.0], "elements": "O O Si O Si O O O O O Si Si O O O O O O O Si O O Si O O O O O Si O O O O Si O Si O Si O O Si O O O Si O O O Si O Si Si Si Si Si O O O O O O O O O Si Si Si Si O Si O Si O O O Hf O O O O O O O Hf Hf O O O O O Hf Hf O O O O O O Hf Hf O O Hf O Hf O O Hf Hf O Hf Hf O O Hf O Hf O O Hf O O O O O O Hf O Hf O O Hf O O O Hf O Hf Hf O O Hf Hf O In Sn O Sn O O In O Sn O O In O O O O Sn In O O O O", "tags": "1110110010000111110001001100101010111010100110110100000000110000011111112122121211122221112122111121111112211221122212222121222211221112112221121111111111111111111111", "positions_angstrom": [[1.363, 3.831, 11.773], [10.33, 4.794, 9.629], [1.279, 0.756, 9.245], [2.556, 7.418, 8.684], [0.82, 3.21, 13.137], [7.581, 1.874, 13.213], [2.048, 0.667, 7.857], [3.734, 3.728, 5.923], [1.334, 9.696, 9.776], [0.396, 8.59, 7.639], [4.088, 7.032, 8.334], [5.14, 9.681, 6.804], [4.251, 5.845, 7.246], [2.673, 0.23, 12.79], [5.48, 10.984, 13.954], [8.496, 1.737, 10.806], [0.198, 7.355, 9.876], [0.002, 6.223, 12.158], [7.866, 5.01, 7.534], [4.957, 4.532, 6.608], [5.914, 10.472, 8.006], [8.301, 10.396, 9.139], [1.022, 4.642, 8.497], [4.654, 8.32, 7.544], [9.124, 8.992, 14.059], [6.351, 9.003, 10.186], [7.579, 8.41, 7.835], [7.849, 2.363, 8.274], [8.73, 2.394, 12.229], [9.134, 9.117, 5.762], [10.2, 2.053, 12.834], [1.551, 3.405, 7.585], [7.011, 4.136, 9.91], [1.189, 8.236, 8.987], [5.922, 7.556, 12.285], [10.016, 6.108, 10.61], [3.925, 8.86, 11.261], [7.139, 3.821, 8.354], [5.52, 6.156, 14.557], [9.204, 5.132, 5.391], [2.469, 3.353, 10.663], [6.347, 9.361, 5.729], [3.873, 10.435, 6.131], [2.34, 4.548, 9.534], [5.282, 8.021, 10.883], [7.524, 7.031, 5.648], [6.337, 5.094, 12.2], [2.014, 1.847, 10.177], [2.306, 0.413, 6.273], [3.898, 3.155, 11.367], [7.704, 5.474, 5.986], [7.001, 9.549, 8.829], [0.225, 5.644, 5.779], [2.143, 3.384, 6.043], [7.676, 8.526, 6.21], [5.615, 3.677, 7.825], [6.231, 4.824, 5.579], [2.024, 1.841, 5.54], [4.882, 6.884, 9.759], [10.318, 1.402, 8.936], [0.423, 7.21, 5.323], [0.58, 5.734, 7.373], [1.295, 9.807, 5.608], [1.266, 4.502, 5.214], [0.193, 8.676, 6.048], [6.41, 6.332, 13.258], [7.567, 4.875, 11.199], [8.746, 1.416, 9.258], [8.382, 6.196, 10.694], [6.452, 1.751, 14.344], [3.933, 8.813, 13.98], [3.092, 9.169, 12.6], [8.632, 7.292, 21.477], [-0.161, 0.719, 19.59], [6.882, 10.045, 23.251], [5.135, 8.756, 22.871], [3.455, 0.364, 19.578], [1.637, 4.772, 21.287], [7.108, 8.72, 19.189], [3.386, 2.362, 23.31], [8.615, 0.635, 17.621], [5.33, 3.136, 17.392], [8.681, 6.198, 17.799], [8.638, 3.513, 22.875], [-0.116, 0.928, 21.776], [5.14, 4.764, 21.29], [-0.112, 2.362, 23.304], [0.676, 3.763, 17.282], [1.86, 8.395, 18.24], [6.761, 5.866, 19.564], [8.633, 8.757, 22.869], [8.724, 9.802, 19.178], [3.38, 10.046, 23.245], [6.884, 7.604, 23.298], [6.837, 3.381, 19.386], [0.902, 9.338, 15.427], [3.334, 5.874, 19.623], [6.505, 8.72, 16.266], [6.884, 6.173, 21.771], [4.949, 9.688, 15.58], [6.96, 0.742, 19.612], [3.272, 3.337, 19.044], [5.359, 9.924, 19.247], [8.535, 3.241, 17.577], [1.562, 10.091, 19.213], [3.381, 7.606, 23.297], [3.384, 4.802, 23.243], [1.536, 4.465, 19.159], [-0.269, 2.043, 17.822], [-0.12, 10.048, 23.242], [3.382, 6.175, 21.771], [9.346, 9.987, 15.732], [-0.173, 8.633, 19.577], [6.888, 2.36, 23.312], [3.385, 0.928, 21.783], [-0.114, 4.803, 23.238], [2.222, 7.794, 14.865], [5.138, 10.015, 21.292], [1.635, 7.295, 21.473], [5.138, 3.51, 22.878], [1.637, 2.042, 21.489], [7.173, 1.436, 15.745], [5.134, 7.289, 21.481], [5.352, 2.974, 14.275], [1.632, 10.018, 21.287], [8.636, 4.767, 21.288], [1.637, 3.514, 22.873], [5.137, 2.039, 21.496], [3.546, 1.914, 17.419], [4.965, 5.764, 17.435], [8.635, 2.043, 21.491], [6.886, 0.925, 21.784], [-0.027, 5.915, 19.61], [1.696, 5.956, 17.545], [7.934, 6.415, 13.775], [1.633, 8.758, 22.866], [4.768, 8.164, 18.754], [5.136, 4.467, 19.136], [-0.117, 6.177, 21.765], [6.889, 4.801, 23.246], [8.628, 10.018, 21.29], [8.562, 4.603, 19.132], [-0.019, 7.275, 18.079], [-0.115, 7.607, 23.293], [6.752, 7.228, 17.744], [6.957, 1.95, 17.758], [8.662, 3.986, 12.012], [3.396, 7.08, 17.943], [1.653, 1.135, 17.857], [0.363, 6.73, 15.318], [1.62, 0.676, 14.774], [5.25, 0.514, 17.509], [1.398, 4.735, 15.727], [9.347, 8.768, 17.279], [-0.157, 3.358, 19.506], [4.657, 4.625, 15.519], [1.818, 8.212, 12.934], [-0.148, 1.242, 15.807], [2.842, 5.844, 14.956], [0.225, 4.231, 14.231], [9.704, 7.138, 13.693], [3.963, 1.912, 12.966], [3.615, 8.236, 16.29], [3.034, 3.481, 16.207], [3.422, 0.667, 15.801], [2.093, 2.501, 13.88]]}, "run_times": ["melt and quench of 2 cells with the learned potential PET-MAD, 64 runs (166 atoms): 2,500 to 6,075 s each on 4 vCPUs (AMD EPYC, Intel Xeon).", "r²SCAN relaxation, 127 runs (166 atoms): 131 to 1,155 s each on 16 vCPUs (AMD EPYC, Intel Xeon).", "HSE06 single point, 4 runs (166 atoms): 437 to 1,219 s each on 16 vCPUs (AMD EPYC, Intel Xeon)."]}